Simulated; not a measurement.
{"formula": "MgPd5", "space_group": "Cmmm", "property": "relaxed structure and formation energy", "method": {"name": "r²SCAN", "program": "dft", "known_error": "On alloys and other crystals with few anions or none in our tests, it missed measured formation enthalpies by 0.05 eV per atom and volumes by 1.5% on average. Its competing phases and elements may have used any of our builds. Put on one zero, their energies agreed within 0.13 meV per atom in nine of ten, but about one magnetic run in fifty ended in another state."}, "notes": ["A learned potential took the relaxation's first steps, and DFT finished it. No distortion of lower symmetry was looked for, except any that an order of spins or orbitals brings, so the crystal may be unstable against one.", "The hull is built from a list of measured and predicted phases of these elements, in the same method. Most of those were relaxed by a learned potential and then loosely by DFT, which in a few left the potential's cell as it was.", "In our tests the cohesive energies of 22 transition metals missed by 0.4 eV per atom on average, and a compound carries its elements' errors in proportion.", "The states at the Fermi level are averaged over about 0.1 eV.", "A label such as Pd1 counts that element's sites, in the structure's order.", "The formation energy is relative to hcp Mg and fcc Pd (ferromagnetic in r²SCAN, unlike the real metal; the moments lower that metal by about 10 meV per Pd atom)."], "structure": {"cell": {"a": 3.868, "b": 11.887, "c": 3.93}, "sites": [["Mg", "2a", 0, 0, 0], ["Pd", "2c", 0.5, 0, 0.5], ["Pd", "4i", 0, 0.3341, 0], ["Pd", "4j", 0, 0.1666, 0.5]], "relaxed_in": "r²SCAN", "before_relaxation": {"source": "a calculated one from the Alexandria database", "space_group": "Cmmm", "cell": {"a": 3.91, "b": 11.97, "c": 3.972}, "sites": [["Mg", "2a", 0, 0, 0], ["Pd", "2c", 0.5, 0, 0.5], ["Pd", "4i", 0, 0.3343, 0], ["Pd", "4j", 0, 0.1668, 0.5]]}}, "values": {"formation_energy_eV_per_atom": -0.334, "energy_above_hull_meV_per_atom": 0, "cohesive_energy_eV_per_atom": 4.04, "band_gap_eV": 0.0, "states_at_fermi_level_per_eV_per_atom": 1.01, "unenhanced_sommerfeld_coefficient_mJ_per_K2_per_mol_of_atoms": 2.37, "density_g_per_cm3": 10.23, "volume_Å3_per_atom": 15.06, "magnetic_order": "none", "dimensions_of_bonding": 3, "is_polar": false, "nearest_neighbours_Å": {"Mg–Pd": 2.76, "Pd–Pd": 2.76}, "neighbours": {"Mg": "12 Pd (8 at 2.76 and 4 at 2.79 Å) [cuboctahedron]", "Pd1": "4 Mg at 2.76 Å and 8 Pd (4 at 2.77 and 4 at 2.78 Å) [cuboctahedron]", "Pd2": "10 Pd (4 at 2.76, 4 at 2.78 and 2 at 2.80 Å) and 2 Mg at 2.76 Å [cuboctahedron]", "Pd3": "10 Pd (4 at 2.76, 4 at 2.77 and 2 at 2.80 Å) and 2 Mg at 2.79 Å [cuboctahedron]"}, "shortest_distances_of_other_pairs_Å": {"Mg–Mg": 3.87}, "lowest_mixture_of_other_formulas": [{"formula": "MgPd7", "space_group": "Fm-3m", "share_of_atoms": 0.667, "formation_energy_eV_per_atom": -0.263, "structure_is_by_analogy": true}, {"formula": "MgPd3", "space_group": "I4/mmm", "share_of_atoms": 0.333, "formation_energy_eV_per_atom": -0.471, "structure_is_from": "the Materials Project"}], "energy_above_that_mixture_meV_per_atom": -2}, "notes_on_the_results": {"notes": ["Learned potentials relaxed some other structures of this formula and put them higher, and DFT didn't calculate them, so one may still be lower. The nearest are in space groups P-62m, R32 and P6/mmm, and are estimated to lie about 20, 25 and 230 meV per atom higher.", "The relaxed crystal is itself among the listed phases, one from Alexandria.", "No lower state came from starting with parallel or opposed spins. The first, coarse run had moments, which died in the relaxation."]}, "run_times": {"relaxation_and_ground_state": ["The learned potential PET-MAD, first guess at the structure, which DFT may not use (6 atoms): 10 s on 4 vCPUs (AMD EPYC).", "r²SCAN single point (6 atoms, 120 k-points, spin-polarised): 8 s on 4 vCPUs (AMD EPYC).", "r²SCAN relaxation, 2 runs (6 atoms, 400 k-points, spin-polarised, 5 steps): 12 to 18 s each on 16 vCPUs (AMD EPYC).", "r²SCAN single point, 10 runs (6 atoms): from 7 s (324 k-points, light settings) to 17 s (324 k-points, spin-polarised, light settings) on 4 vCPUs (AMD EPYC), summing to 2.1 min.", "r²SCAN single point with band energies (6 atoms, 480 k-points, bands at 375 k-points): 8 s on 16 vCPUs (AMD EPYC).", "Together these used 20 vCPU-minutes."]}}